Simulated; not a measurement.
{"film": "amorphous In–Ga–Zn oxide (In:Ga:Zn = 10:1:1)", "defect": "an oxygen vacancy", "method": "Plane-wave PAW DFT in VASP 6.6.1, with the potentials In_d, Ga_d_GW, Zn, O and H, at 450 eV, in a periodic amorphous cell of about 72 metal atoms, made self-consistent at the one k-point (¼, ¼, ¼). Each run begins with a rough one in PBEsol, which in a charged cell gives a BRMIX warning, as it starts from neutral atoms. Every run is a single point at a structure that r²SCAN relaxed in our DFT code, in a cell that a learned potential had quenched. A defect's structure is a minimum from a search about one site. It needn't be the lowest there, nor its charge the stable one. The cell has one defect for about 100 O, and a uniform background cancels any charge. Its O are matched to the perfect film's by the least movement, which also names any vacant site, and a distance from the defect is from the nearest of that site and its H. The O K edge is the absorption of X-rays by one O's 1s electron, in the dipole approximation, as the mean of three polarisations. The cell is made self-consistent, without spin, with a whole 1s electron or half of one taken from that O and from the cell, in the meta-GGA r²SCAN or LAK. With that density held, the empty levels are found at four special k-points. A line's energy is its level, plus the cost in total energy of the whole hole in the same functional, plus one constant for each method, which puts crystalline ZnO's highest peak at 537.6 eV, the median of seven published spectra, which span 1.1 eV. Lines are Gaussians, 1 eV wide at half height, and there are no vibrations or excitations of a second electron. Everything is for 528 to 548 eV. The edge is where the cross-section first reaches 0.25 Mb, the mean energy is weighted by it, and a peak is a maximum that stands out by 3% of the highest. An initial-state shift is the depth of r²SCAN's 1s level with no hole, less the mean in the perfect cell. For that, the levels of the half of the atoms that lie furthest from the defect are aligned with the perfect cell's. The O is the hydroxyl's, or at a vacancy the one within 4 Å whose level the vacancy changes most, up or down. It's compared with the O at the same site of the perfect film. A film's spectrum would be the mean over all its O. The initial-state shifts aren't corrected for the charged defect's periodic images or background. In, Ga and Zn count as bonded to O within 2.65, 2.35 and 2.5 Å, and to H within 2.45, 2.2 and 2.25, and H to O within 1.3.", "film's_making": "The film is modelled by 7 cubic, periodic and stoichiometric cells of 177 atoms, with no surface and no hydrogen of their own. A learned potential cooled each from a melt, at 30 K/ps from 1,900 to 700 K, at no pressure. Most compositions were cooled more slowly, but those like this one then tend to crystallise. 1 more of this film's cells was dropped for beginning to crystallise. r²SCAN relaxed the cells to zero pressure, though a cube keeps a shear stress of about 1 GPa, and aged them: it put a vacancy (neutral, and +2) or a proton at each O, or a hydride beside each metal atom, relaxed, undid that and relaxed again, and kept any form that was over 0.04 eV lower with no O–O or metal–metal bond. A wider search can still find lower ones. A sputtered or ALD film isn't made so, and its structure may differ.", "known_errors": "At three sites in r²SCAN with a whole hole, a 3×3×3 mesh in place of the four k-points changed the cross-section by 1% on average, and moved the edge and peaks by at most 0.1 eV, though a faint peak can come or go. No larger cell was tried, and no second code has repeated a spectrum.", "lab_check": "Six measured peaks of crystalline β-Ga₂O₃, In₂O₃ and Mg(OH)₂ were compared with our nearest ones. On the scale that we had fixed beforehand, from the highest peaks of ZnO and MgO, r²SCAN's with a whole hole were 1.0 eV off on average, or 30% of the peaks' spacing, which misses our bar of 15%. That matched different peaks of MgO, so after seeing the spectra we set the scale here on ZnO alone. On it the miss is 0.5 eV (15%) with a whole hole in either functional, which is no fresh test. Half a hole does as well on the oxides, but gives no separate first peak in the hydroxide. The heights weren't checked, and we found no measured spectrum of a film like these or of a defect.", "series": "O K edges: oxygen vacancies in amorphous In–Ga–Zn oxide (In:Ga:Zn = 10:1:1)", "cell": {"name": "cell 4, site 170", "atoms_with_no_defect": "In60 Ga6 Zn6 O105", "side_Å": 13.36, "film's_density_g/cm³": 6.57}, "charge": "+2", "metals_about_the_vacant_site_in_the_perfect_film": "In3", "atoms_within_4_Å_of_the_defect_or_described_below,_by_their_numbers_in_this_cell,_xyz_in_Å": "the vacant site: 0.00 0.00 0.00; O 73: -0.26 1.60 -0.73; In 57: 0.74 -1.76 0.17; In 39: -1.90 1.08 0.39; O 78: 0.71 -0.75 1.99; In 53: -0.04 0.53 -2.51; O 133: 1.07 -1.37 -1.95; O 144: -2.20 -0.81 1.15; O 154: -0.81 -2.77 -0.81; O 95: -1.36 1.51 2.48; O 111: 2.87 -1.49 0.65; O 77: -1.53 -0.71 -3.03; In 35: 2.84 0.11 2.09; O 175: -3.09 1.00 -1.38; In 5: -2.55 -2.65 0.28; O 97: 1.78 1.36 -2.99; In 37: 0.14 3.73 -0.77; In 36: 3.19 1.52 -1.46; O 151: 2.07 1.97 2.55; In 18: -2.12 -0.28 3.19; Zn 69: 0.42 1.78 3.43; Ga 60: 0.01 -3.05 -2.52", "about_this_form": ["This form is a minimum in r²SCAN, but not in HSE06. Relaxing it in HSE06 in our DFT code led to another structure, with a move of 0.8 Å and a formation energy about 0.1 eV lower. All values here, HSE06's included, are at r²SCAN's structure.", "The perfect film here is a lower form of the cell, to which the search for this defect led.", "The film doesn't go back once this defect is undone, so its changes include a lasting rearrangement."], "O": "atom 175", "is": "the most changed O within 4 Å", "neighbours_(and_how_many_O_each_metal_has)": "In at 2.11 Å (6 O), In at 2.12 Å (6 O), In at 2.14 Å (5 O), In at 2.32 Å (6 O)", "from_the_defect_Å": 3.54, "in_the_perfect_film": "In at 2.04 Å (5 O), In at 2.07 Å (6 O), In at 2.14 Å (6 O), In at 2.45 Å (7 O)", "moved_from_there_Å": 0.18, "initial-state_shift_in_r²SCAN_eV": 0.35, "of_which_the_change_from_the_perfect_film_eV": 0.55, "absorption_in_the_perfect_film": {"cross-section_in_Mb_at_every_0.5_eV_from_528_eV": {"r²SCAN, whole hole": "0.00 0.00 0.00 0.00 0.01 0.04 0.09 0.20 0.36 0.57 0.84 1.04 0.98 0.70 0.45 0.39 0.42 0.50 0.58 0.66 0.82 0.90 0.82 0.71 0.69 0.70 0.65 0.59 0.58 0.51 0.36 0.29 0.28 0.30 0.33 0.34 0.35 0.36 0.34 0.30 0.30", "r²SCAN, half a hole": "0.00 0.00 0.00 0.01 0.04 0.08 0.14 0.23 0.36 0.59 0.90 1.12 1.06 0.75 0.52 0.48 0.50 0.54 0.58 0.72 0.90 0.96 0.90 0.88 0.91 0.88 0.81 0.82 0.80 0.60 0.44 0.37 0.37 0.39 0.40 0.40 0.41 0.40 0.35 0.35 0.37", "LAK, whole hole": "0.00 0.00 0.00 0.00 0.02 0.04 0.10 0.21 0.35 0.55 0.80 0.99 0.95 0.70 0.46 0.39 0.42 0.48 0.54 0.62 0.78 0.86 0.79 0.69 0.67 0.69 0.63 0.56 0.55 0.49 0.36 0.29 0.28 0.30 0.32 0.34 0.34 0.35 0.33 0.29 0.30"}, "peaks_in_eV_(and_Mb)": {"r²SCAN, whole hole": "533.6 (1.05), 538.4 (0.90), 546.5 (0.36)", "r²SCAN, half a hole": "533.6 (1.14), 538.4 (0.96), 546.1 (0.42)", "LAK, whole hole": "533.7 (1.00), 538.4 (0.86), 546.5 (0.35)"}, "edge_eV": {"r²SCAN, whole hole": 531.68, "r²SCAN, half a hole": 531.58, "LAK, whole hole": 531.66}, "mean_energy_eV": {"r²SCAN, whole hole": 538.63, "r²SCAN, half a hole": 538.81, "LAK, whole hole": 538.64}}, "absorption_with_the_defect": {"cross-section_in_Mb_at_every_0.5_eV_from_528_eV": {"r²SCAN, whole hole": "0.00 0.00 0.00 0.00 0.00 0.02 0.06 0.16 0.36 0.60 0.90 1.17 1.14 0.80 0.52 0.43 0.44 0.48 0.59 0.71 0.81 0.91 0.89 0.77 0.67 0.62 0.57 0.48 0.40 0.36 0.32 0.27 0.25 0.27 0.30 0.32 0.32 0.31 0.33 0.37 0.39", "r²SCAN, half a hole": "0.00 0.00 0.00 0.00 0.02 0.05 0.11 0.23 0.37 0.57 0.92 1.25 1.24 0.90 0.61 0.53 0.53 0.57 0.66 0.76 0.87 0.99 1.04 1.00 0.94 0.85 0.73 0.60 0.52 0.46 0.38 0.33 0.33 0.34 0.37 0.37 0.35 0.37 0.40 0.42 0.43", "LAK, whole hole": "0.00 0.00 0.00 0.00 0.00 0.02 0.07 0.17 0.36 0.58 0.86 1.14 1.12 0.79 0.53 0.44 0.44 0.47 0.56 0.66 0.74 0.86 0.87 0.74 0.64 0.60 0.55 0.46 0.38 0.35 0.32 0.27 0.26 0.27 0.30 0.33 0.32 0.31 0.34 0.37 0.39"}, "peaks_in_eV_(and_Mb)": {"r²SCAN, whole hole": "533.7 (1.21), 538.7 (0.93)", "r²SCAN, half a hole": "533.7 (1.30), 539.0 (1.04)", "LAK, whole hole": "533.7 (1.18), 538.7 (0.89)"}, "edge_eV": {"r²SCAN, whole hole": 531.75, "r²SCAN, half a hole": 531.6, "LAK, whole hole": 531.73}, "mean_energy_eV": {"r²SCAN, whole hole": 538.4, "r²SCAN, half a hole": 538.58, "LAK, whole hole": 538.42}}, "change_from_the_perfect_film_eV": {"edge": {"r²SCAN, whole hole": 0.07, "r²SCAN, half a hole": 0.02, "LAK, whole hole": 0.07}, "mean energy": {"r²SCAN, whole hole": -0.23, "r²SCAN, half a hole": -0.23, "LAK, whole hole": -0.22}}, "run_times": ["r²SCAN ground state, with core levels and field gradients, in VASP, 2 runs (176 to 177 atoms): 702 to 1,197 s each on 16 vCPUs (AMD EPYC).", "r²SCAN single point with a core hole, and its absorption at that density, in VASP, 2 runs (176 to 177 atoms): 1,763 to 1,869 s each on 16 vCPUs (Intel Xeon).", "r²SCAN single point with half a core hole, and its absorption at that density, in VASP, 2 runs (176 to 177 atoms): 1,786 to 2,884 s each on 16 vCPUs (AMD EPYC).", "LAK single point with a core hole, and its absorption at that density, in VASP, 2 runs (176 to 177 atoms): 2,824 to 3,294 s each on 16 vCPUs (AMD EPYC, Intel Xeon).", "LAK ground state, with core levels and field gradients, in VASP, 2 runs (176 to 177 atoms): 660 to 808 s each on 16 vCPUs (Intel Xeon)."]}